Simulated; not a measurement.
{"reaction": "Mo(NtBu)2(NMe2)2 → Mo(NtBu)2(NMe2) + NMe2", "what": "Loss of NMe2 from bis(tert-butylimido)bis(dimethylamido)molybdenum as a radical, in the gas", "ligands": {"NtBu": "tert-butylimido", "NMe2": "dimethylamido"}, "about": "Each species is calculated as one uncharged molecule in vacuum, in its lowest form found, whatever its form in a real solid, liquid or vapour. Molecules are chosen to fill series, and some have never been made.", "series": ["Loss of X from Mo(NtBu)2X2 as a radical, in the gas"], "method": {"program": "The DFT code, in Gaussian basis sets, with all electrons and scalar relativity (X2C).", "structures": "Shapes, conformers and spins were searched with the learned potential OrbMol-v2. The lowest few of each spin were then relaxed in PBE0-D3(BJ), which also gave the harmonic vibrations. That used x2c-TZVPPall on C and H, and the energies' basis on other atoms.", "energies": "Single points on those structures, each with a search for lower electronic states, in x2c-TZVPPall (quadruple zeta from K on) with added diffuse functions, and with no counterpoise correction. Open shells are unrestricted, and so is a singlet where that lowers it. Each species has the spin that is lowest in ωB97M-V, which is the main method. ωB97M(2) is a double hybrid. Its second-order term can fail badly for a partly filled d shell, above all in the first row.", "thermal_terms": "An ideal gas at 1 bar, of rigid rotors with PBE0-D3(BJ)'s unscaled harmonic vibrations. The entropy of modes under about 100 cm⁻¹ is damped by Grimme's formula. Only one conformer counts, so entropies and free energies of floppy molecules are rough. All the methods share these terms, and the spin–orbit shift.", "charges_and_bond_orders": "Intrinsic charges and spin populations come from the DFT code's own form of intrinsic atomic orbitals, and bond orders are Wiberg–Mayer indices in similar orbitals.", "spin_orbit_coupling": "Its shift is that of self-consistent two-component PBE0, in a triple-zeta basis with spin–orbit core potentials on heavy atoms. A light degenerate radical has its first-order lowering instead, and a free F, Cl or Br atom has its hydride's shift plus that lowering (an atom's from the DFT code's built-in PBE atom)."}, "check_against_measurements": "This reaction counts as unchecked, as the check had too few cases like it. On 30 measured transition metals' bond enthalpies (nearly all to F, Cl or methyl, and none of them to Zr or Hf), ωB97M-V is off by a mean of 18 kJ/mol (4.8%), and passes the marks that were set beforehand.", "check_of_the_search": "Of 139 random reactions that were searched again, with 2.5 times the effort and other random starts, 0 of 263 species and 2 of 32 saddles came out over 4 kJ/mol lower. The largest fall in a barrier was 41 kJ/mol (13%). The reaction enthalpies moved by a mean of 0.1 kJ/mol (0.04%). That leaves out 1 whose repeat hadn't ended.", "products_less_reactants": {"enthalpy_at_298_K_kJ_per_mol": {"ωB97M-V": 300.7, "PBE0-D3(BJ)": 303.1, "r²SCAN-D4": 297.6, "ωB97M(2)": 318.1}, "agreement": "The 4 values agree on its sign. They span 21 kJ/mol, or 7% of ωB97M-V's.", "its_parts_kJ_per_mol": {"ωB97M-V electronic energy": 311.8, "spin–orbit shift": -0.1, "PBE0-D3(BJ) zero-point energy": -12.2, "heating to 298 K": 1.2}, "PBE0-D3(BJ)_entropy_at_298_K_J_per_mol_K": 199, "ωB97M-V_Gibbs_energy_at_1_bar_kJ_per_mol": {"298 K": 241, "500 K": 199, "700 K": 158}, "D3(BJ)_dispersion's_part_of_PBE0's_value_kJ_per_mol": 25.2}, "the_broken_bond_in_PBE0-D3(BJ)": {"ligand": "NMe2", "distances_Å": {"Mo–N": 1.96}, "bond_order": 0.86, "relaxed_force_constant_N_per_m": 337, "ligand's_intrinsic_charge_e": -0.29, "ligand's_Bader_charge_e": -0.46, "electronic_energy_to_part_the_unrelaxed_fragments_kJ_per_mol": 332, "their_relaxation_afterwards_kJ_per_mol": {"the rest": -17, "the ligand": -1}}, "ceilings_on_the_rate": {"method": "A rough ceiling, as no path was searched: the equilibrium constant, times the rate at which the two products would rejoin if every collision of hard spheres 5 Å across did so, and at most kT/h. A barrier to rejoining, a change of spin or the need to line up makes the real rate lower, perhaps by powers of ten. It's the forward rate alone, in the high-pressure limit, so a small molecule at a reactor's pressure can be far slower, and a surface far faster. The rates aren't checked against measurements, and an error of 10 kJ/mol changes one 8-fold at 300 °C. The methods share their entropies, whose error can be tenfold too, and isn't in the spread.", "200 °C": {"log10_of_the_rate_per_s": {"ωB97M-V": -12.8, "PBE0-D3(BJ)": -13.1, "r²SCAN-D4": -12.5, "ωB97M(2)": -14.8}, "spread_across_methods_in_powers_of_ten": 2.3, "in_ωB97M-V": {"set_by": "the products' parting", "ΔH_kJ_per_mol": 299, "log10_of_the_prefactor_of_exp(−ΔH/RT)_per_s": 20.2}}, "300 °C": {"log10_of_the_rate_per_s": {"ωB97M-V": -7.0, "PBE0-D3(BJ)": -7.3, "r²SCAN-D4": -6.8, "ωB97M(2)": -8.6}, "spread_across_methods_in_powers_of_ten": 1.9, "in_ωB97M-V": {"set_by": "the products' parting", "ΔH_kJ_per_mol": 298, "log10_of_the_prefactor_of_exp(−ΔH/RT)_per_s": 20.1}}, "400 °C": {"log10_of_the_rate_per_s": {"ωB97M-V": -3.0, "PBE0-D3(BJ)": -3.2, "r²SCAN-D4": -2.7, "ωB97M(2)": -4.3}, "spread_across_methods_in_powers_of_ten": 1.6, "in_ωB97M-V": {"set_by": "the products' parting", "ΔH_kJ_per_mol": 297, "log10_of_the_prefactor_of_exp(−ΔH/RT)_per_s": 20.1}}}, "species": [{"species": "Mo(NtBu)2(NMe2)2", "name": "bis(tert-butylimido)bis(dimethylamido)molybdenum", "formula": "C12H30MoN4", "spin": "singlet", "starts_relaxed": {"by the learned potential": 48, "by DFT, until clearly higher": 2}, "in_PBE0-D3(BJ)": {"bonds_to_the_centre": [{"ligand": "NtBu", "count": 2, "distances_Å": {"Mo–N": 1.74}, "bond_order": 1.79, "relaxed_force_constant_N_per_m": 644, "ligand's_intrinsic_charge_e": -0.41}, {"ligand": "NMe2", "count": 2, "distances_Å": {"Mo–N": 1.96}, "bond_order": 0.86, "relaxed_force_constant_N_per_m": 337, "ligand's_intrinsic_charge_e": -0.29}], "angles_degrees": {"N–Mo–N": [107, 113, 115]}, "centre's_charge_e": {"intrinsic": 1.4, "Bader": 2.31}, "dipole_moment_D": 0.23, "highest_filled_level_eV": -5.5, "orbital_gap_eV": 5.1, "zero_point_energy_kJ_per_mol": 1093.5, "entropy_at_298_K_J_per_mol_K": 685, "strongest_harmonic_infrared_bands_[cm⁻¹,km/mol]": [[1004, 252], [1273, 448], [2972, 558], [3009, 179], [3136, 180]], "atoms_Å": "Mo 0.000 0.000 0.000; C 0.527 2.240 3.073; C 1.573 1.736 2.079; C 2.737 1.087 2.828; C 2.086 2.891 1.222; N 0.970 0.745 1.237; H 0.146 1.413 3.674; H -0.312 2.692 2.543; H 0.962 2.986 3.743; H 3.481 0.713 2.123; H 3.219 1.808 3.491; H 2.381 0.248 3.429; H 1.261 3.358 0.683; H 2.809 2.527 0.490; H 2.569 3.648 1.844; C -0.408 3.009 -2.354; C -1.477 2.312 -1.512; C -1.924 3.222 -0.370; C -2.676 1.948 -2.387; N -0.927 1.102 -0.976; H 0.456 3.258 -1.737; H -0.074 2.354 -3.160; H -0.803 3.928 -2.793; H -2.662 2.714 0.252; H -1.072 3.486 0.259; H -2.367 4.141 -0.759; H -2.369 1.283 -3.195; H -3.120 2.845 -2.825; H -3.438 1.440 -1.794; C 0.950 -1.197 -2.595; N 1.220 -0.955 -1.200; C 2.496 -1.487 -0.791; H 0.898 -2.273 -2.811; H 0.004 -0.746 -2.888; H 1.744 -0.775 -3.228; H 2.531 -2.579 -0.912; H 2.694 -1.256 0.254; H 3.311 -1.065 -1.398; C -1.012 -1.836 2.160; N -1.269 -1.196 0.895; C -2.569 -1.529 0.369; H -0.045 -1.533 2.557; H -1.013 -2.931 2.062; H -1.785 -1.574 2.898; H -2.755 -1.002 -0.565; H -3.363 -1.260 1.081; H -2.658 -2.608 0.176"}}, {"species": "Mo(NtBu)2(NMe2)", "name": "bis(tert-butylimido)(dimethylamido)molybdenum", "formula": "C10H24MoN3", "spin": "doublet", "⟨S²⟩_in_ωB97M-V": 0.76, "starts_relaxed": {"by the learned potential": 40, "by DFT, until clearly higher": 2}, "in_PBE0-D3(BJ)": {"bonds_to_the_centre": [{"ligand": "NtBu", "count": 2, "distances_Å": {"Mo–N": 1.741}, "bond_order": 1.84, "relaxed_force_constant_N_per_m": 642, "ligand's_intrinsic_charge_e": -0.43}, {"ligand": "NMe2", "count": 1, "distances_Å": {"Mo–N": 1.958}, "bond_order": 0.92, "relaxed_force_constant_N_per_m": 327, "ligand's_intrinsic_charge_e": -0.27}], "angles_degrees": {"N–Mo–N": [116, 117]}, "centre's_charge_e": {"intrinsic": 1.12, "Bader": 1.88}, "centre's_intrinsic_spin_population": 1.11, "dipole_moment_D": 1.06, "highest_filled_level_eV": -5.43, "orbital_gap_eV": 3.61, "zero_point_energy_kJ_per_mol": 878.5, "entropy_at_298_K_J_per_mol_K": 606, "strongest_harmonic_infrared_bands_[cm⁻¹,km/mol]": [[1005, 151], [1266, 407], [2990, 224], [3047, 167], [3134, 235]], "atoms_Å": "Mo 0.000 0.000 0.000; C -3.898 -1.055 -0.678; C -2.916 0.020 -1.143; C -2.700 -0.086 -2.651; C -3.448 1.406 -0.784; N -1.670 -0.177 -0.459; H -3.508 -2.048 -0.906; H -4.052 -0.986 0.400; H -4.862 -0.937 -1.176; H -2.287 -1.063 -2.907; H -1.998 0.679 -2.986; H -3.642 0.046 -3.188; H -3.589 1.492 0.294; H -4.406 1.587 -1.277; H -2.742 2.176 -1.099; C 1.482 1.066 -3.421; C 1.422 1.840 -2.105; C 0.421 2.987 -2.216; C 2.806 2.385 -1.753; N 1.000 0.949 -1.062; H 0.498 0.668 -3.670; H 1.815 1.716 -4.233; H 2.177 0.229 -3.337; H -0.569 2.603 -2.466; H 0.350 3.522 -1.267; H 0.729 3.692 -2.991; H 2.768 2.931 -0.809; H 3.166 3.061 -2.531; H 3.519 1.566 -1.647; C -0.582 -0.181 2.949; N 0.386 0.114 1.916; C 1.580 0.723 2.458; H -1.482 -0.619 2.520; H -0.864 0.728 3.497; H -0.166 -0.889 3.677; H 1.341 1.649 2.998; H 2.287 0.959 1.664; H 2.071 0.045 3.168"}}, {"species": "NMe2", "name": "dimethylaminyl radical", "formula": "C2H6N", "smiles": "C[N]C", "spin": "doublet", "⟨S²⟩_in_ωB97M-V": 0.754}], "run_times": ["search over shapes, conformers and spins, with the learned potential OrbMol-v2, 3 runs (9 to 47 atoms): 11 to 820 s each on 4 vCPUs (AMD EPYC).", "PBE0-D3(BJ) relaxations and vibrations, in the DFT code, 2 runs (38 to 47 atoms): 870 to 875 s each on 16 vCPUs (AMD EPYC).", "single points in four functionals, with PBE0's charges and bond orders, in the DFT code, 2 runs (38 to 47 atoms): 286 to 296 s each on 16 vCPUs (AMD EPYC).", "PBE0-D3(BJ) relaxations and vibrations, in the DFT code (9 atoms): 16 s on 4 vCPUs (AMD EPYC).", "single points in four functionals, with PBE0's charges and bond orders, in the DFT code (9 atoms): 31 s on 4 vCPUs (AMD EPYC).", "PBE0 single points without and with spin–orbit coupling, in the DFT code, 2 runs (38 to 47 atoms): 31 to 140 s each on 16 vCPUs (AMD EPYC).", "PBE0 single points without and with spin–orbit coupling, in the DFT code (9 atoms): 23 s on 4 vCPUs (AMD EPYC).", "PBE0-D3(BJ) single points of the two unrelaxed fragments, in the DFT code (38 atoms): 15 s on 16 vCPUs (AMD EPYC)."]}